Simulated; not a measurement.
{"formula": "Ni14CuZn", "space_group": "Amm2", "property": "relaxed structure and formation energy", "method": {"name": "r²SCAN", "program": "dft", "known_error": "On magnetic metals in our tests, it missed measured formation enthalpies by 0.08 eV per atom and volumes by 2% on average. Its competing phases and elements may have used any of our builds. Put on one zero, their energies agreed within 0.13 meV per atom in nine of ten, but about one magnetic run in fifty ended in another state."}, "notes": ["A learned potential took the relaxation's first steps, and DFT finished it. No distortion of lower symmetry was looked for, except any that an order of spins or orbitals brings, so the crystal may be unstable against one.", "The hull is built from a list of measured and predicted phases of these elements, in the same method. Most of those were relaxed by a learned potential and then loosely by DFT, which in a few left the potential's cell as it was.", "In our tests the cohesive energies of 22 transition metals missed by 0.4 eV per atom on average, and a compound carries its elements' errors in proportion.", "The states at the Fermi level are averaged over about 0.1 eV.", "A label such as Ni1 counts that element's sites, in the structure's order.", "The formation energy is relative to ferromagnetic fcc Ni, fcc Cu and hcp Zn.", "Our list of phases has no other structure of this formula, so none was compared.", "r²SCAN can give a metal moments that are too large, or that the real one lacks, and can choose the wrong order."], "values": {"formation_energy_eV_per_atom": 0.001, "energy_above_hull_meV_per_atom": 33, "cohesive_energy_eV_per_atom": 4.41, "band_gap_eV": 0.0, "states_at_fermi_level_per_eV_per_atom": 1.05, "unenhanced_sommerfeld_coefficient_mJ_per_K2_per_mol_of_atoms": 2.46, "density_g_per_cm3": 9.22, "volume_Å3_per_atom": 10.7, "magnetic_order": "ferromagnetic", "kind_of_order_is_decided_in_this_method": true, "net_moment_μB_per_formula_unit": 9.05, "dimensions_of_bonding": 3, "is_polar": true, "nearest_neighbours_Å": {"Ni–Ni": 2.45, "Cu–Zn": 2.47, "Ni–Zn": 2.47}, "neighbours": {"Ni1, Ni2 and Ni5": "12 Ni at 2.45 to 2.48 Å [anticuboctahedron]", "Ni3": "11 Ni at 2.46 to 2.49 Å and 1 Zn at 2.49 Å [cuboctahedron]", "Ni4": "11 Ni (2 at 2.46, 5 at 2.47 and 4 at 2.48 Å) and 1 Cu at 2.49 Å [cuboctahedron]", "Ni6": "8 Ni at 2.46 to 2.50 Å, 2 Zn at 2.47 and 2.48 Å and 2 Cu at 2.47 Å [anticuboctahedron]", "Ni7": "10 Ni at 2.45 to 2.50 Å, 1 Cu at 2.50 Å and 1 Zn at 2.50 Å [cuboctahedron]", "Cu": "2 Zn at 2.47 Å and 10 Ni (4 at 2.47, 2 at 2.49 and 4 at 2.50 Å) [anticuboctahedron]", "Zn": "10 Ni at 2.47 to 2.50 Å and 2 Cu at 2.47 Å [anticuboctahedron]"}, "lowest_mixture_of_other_formulas": [{"formula": "Ni", "share_of_atoms": 0.812}, {"formula": "NiZn", "space_group": "P4/mmm", "share_of_atoms": 0.125, "formation_energy_eV_per_atom": -0.254, "structure_is_from": "the Materials Project"}, {"formula": "Cu", "share_of_atoms": 0.062}], "energy_above_that_mixture_meV_per_atom": 33}, "structure": {"cell": {"a": 8.105, "b": 4.933, "c": 8.565}, "sites": [["Ni", "2a", 0, 0, 0], ["Ni", "2a", 0, 0, 0.5001], ["Ni", "4c", 0.2489, 0, 0.1652], ["Ni", "4c", 0.2495, 0, 0.6656], ["Ni", "4d", 0, 0.2502, 0.2491], ["Ni", "4e", 0.5, 0.249, 0.5823], ["Ni", "8f", 0.2467, 0.2497, 0.9166], ["Cu", "2b", 0.5, 0, 0.8331], ["Zn", "2b", 0.5, 0, 0.3327]], "relaxed_in": "r²SCAN", "before_relaxation": {"source": "a calculated one from the Alexandria database", "space_group": "Amm2", "cell": {"a": 8.189, "b": 4.997, "c": 8.662}, "sites": [["Ni", "2a", 0, 0, 0], ["Ni", "2a", 0, 0, 0.4999], ["Ni", "4c", 0.2483, 0, 0.1653], ["Ni", "4c", 0.249, 0, 0.6657], ["Ni", "4d", 0, 0.25, 0.2497], ["Ni", "4e", 0.5, 0.2497, 0.5826], ["Ni", "8f", 0.2462, 0.2495, 0.9174], ["Cu", "2b", 0.5, 0, 0.8329], ["Zn", "2b", 0.5, 0, 0.333]]}}, "notes_on_the_results": {"notes": ["The relaxed crystal is itself among the listed phases, one from Alexandria."]}, "run_times": {"relaxation_and_ground_state": ["The learned potential PET-OMat, first guess at the structure, which DFT may not use (16 atoms): 9 s on 4 vCPUs (Intel Xeon).", "r²SCAN single point, 2 runs (16 atoms): 50 s (48 k-points, spin-polarised) and 50 s (288 k-points, light settings) on 4 vCPUs (Intel Xeon).", "r²SCAN single point, 16 runs: from 16 s (16 atoms, 288 k-points, spin-polarised, light settings) to 3.8 min (32 atoms, 648 k-points, spin-polarised) on 16 vCPUs, summing to 17 min.", "r²SCAN relaxation, 4 runs: from 32 s (16 atoms, 256 k-points, spin-polarised, 5 steps) to 13 min (32 atoms, 648 k-points, spin-polarised, 4 steps) on 16 vCPUs, summing to 17 min.", "r²SCAN single point (16 atoms, 288 k-points, spin-polarised, light settings): 9.5 min on 16 vCPUs (AMD EPYC).", "r²SCAN single point with band energies (16 atoms, 1,296 k-points, bands at 233 k-points, spin-polarised): 2.4 min on 16 vCPUs (AMD EPYC).", "Together these used 12 vCPU-hours."]}}